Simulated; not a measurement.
{"formula": "SnGeO4", "space_group": "Cmmm", "property": "point defect", "of": {"defect": "Sn on Ge's site"}, "method": {"name": "HSE06 supercell at one k-point, with the atoms held where r²SCAN left them after a search in PBEsol, and corrected for its size", "program": "VASP 6.6.1, with our DFT code for the band gap and the permittivities, and pydefect 0.10.1 for the correction", "known_error": "This sort of defect wasn't checked systematically, but donors' levels deeper than 0.1 eV were 0.3 eV from measured ones on average, and anion vacancies' 0.5 eV."}, "notes": ["Charges from +2 to −2 were calculated, in a supercell of 78 atoms whose images lie 9.7 Å apart. There, at one mean-value k-point, away from Γ, VASP relaxed 15 defect structures with PBEsol, and then, with r²SCAN, the best at each charge that the defect held. A relaxation stops, often at its first step in the second functional, once it is predicted to gain under 4 meV more in the first or 8 meV in the second, and that gain is counted. One that runs out of steps may have up to 50 meV left. The size correction (after Kumagai and Oba) uses a static permittivity of 11.7 to 13.8 by axis.", "An electron that might trap itself beside it wasn't sought. Only the nearest neighbours are listed, so longer bonds may be left out.", "The remaining notes are on the crystal's structure and ground state.", "The gap of an oxide of Zn, Cd, In or tetravalent Sn in r²SCAN is often half the real one."], "caution": "Some of these results are doubtful; see the notes after them.", "values": {"host_band_gap_eV": 2.97, "stable_charges": [0], "further_charges_may_be_stable": true, "transition_levels": []}, "structure": {"cell": {"a": 6.428, "b": 6.545, "c": 3.043}, "sites": [["Sn", "2a", 0, 0, 0], ["Ge", "2c", 0.5, 0, 0.5], ["O", "4h", 0.2084, 0, 0.5], ["O", "4i", 0, 0.3166, 0]], "relaxed_in": "r²SCAN", "starting_structure": "a calculated one from the Open Quantum Materials Database"}, "ground_state": {"method": "r²SCAN", "program": "our DFT code", "energy_above_hull_meV_per_atom": 51, "magnetic_order": "none"}, "notes_on_the_results": {"notes": ["VASP then ran HSE06 on two of the defect's structures and on the perfect cell, with the atoms held. Those are the states that were stable in r²SCAN or might become so, and the hybrid hasn't tested any other charge. The valence-band top is the perfect cell's highest level, moved by r²SCAN's step from its k-point to the true top, and the gap of 3.0 eV is HSE06's by our DFT code. These values leave out spin–orbit coupling, which hardly changes the ground state's gap.", "The study in r²SCAN has these doubts. A hole traps itself beside it by 0.27 eV, and in the perfect crystal by 0.30 eV, so the defect hardly binds it, and the energy and levels at a charge of +1 aren't counted. The hybrid ran only on its structures, so a level beside a charge of +1 isn't settled here either.", "The defect is neutral at every Fermi level, with no level found in the gap. No positive state was found to be stable in the gap (though the crossing (+1/0) lies only 0.07 eV inside the valence band). No negative state was found to be stable in the gap.", "Counting from the valence-band top, the study from r²SCAN's energies, in the same gap, has (+1/0) at 0.27 eV. That study's energy at a charge of +1 isn't plain r²SCAN's, whose self-interaction tends to spread a carrier. The trapped hole's energy is taken from its orbital, as calculated in the same structure without that carrier. Not all of that study's levels are settled.", "At a charge of 0, it has 6 O at 1.99 to 2.07 Å, where Ge had 6 O at 1.87 to 1.94 Å.", "HSE06 often makes so wide a gap too narrow, by a few tenths of an eV or, in the widest, by over 2 eV, so levels may lie further from one edge or both than is given, and one just inside the true gap may be missed."]}, "run_times": {"this_property": ["Our DFT code, r²SCAN single point (6 atoms, 128 k-points): 4 s on 4 vCPUs (Intel Xeon 6975P-C).", "Our DFT code, HSE06 single point (6 atoms, 128 k-points): 8 s on 16 vCPUs (Intel Xeon).", "Our DFT code, r²SCAN single point with band energies (6 atoms, 432 k-points, bands at 4 k-points): 6 s on 4 vCPUs (Intel Xeon 6975P-C).", "Our DFT code, r²SCAN DFPT Γ-point phonons, permittivity and Born charges with their ground state (6 atoms, 216 k-points, further k-points of its own for the field's response): 48 s on 4 vCPUs (Intel Xeon 6975P-C).", "pydefect, finite-size charge corrections, 19 runs: 2 to 3 s each on 4 vCPUs, summing to 43 s.", "Its runs, timed or not, include those on the perfect crystal, and the semilocal search for the defect's structures."]}}